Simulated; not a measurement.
{"what": "Modifying a surface, as before an etch: added O, on bare Ru(10-10)", "coverage": "4 O atoms in the cell, which is 4.4 per nm², or 1/2 for each (1×1) cell of the unreconstructed face", "series": "The coverage changes, through 1, 2, 4, 6, 8, 12, 16 and 24 in the cell.", "method": "Plane-wave PAW DFT in our DFT code, with a smooth cutoff centred on 570 eV, a shifted 3×4 mesh, a dipole correction, and Gaussian smearing of 0.2 eV, extrapolated to zero. Slabs and gases were relaxed in r²SCAN+rVV10. RPBE and rev-vdW-DF2 are single points on the r²SCAN+rVV10 structures and lattice, and of those only rev-vdW-DF2 has dispersion. The cell keeps the untreated lattice, so a modified layer can be strained. Energies have no zero-point, thermal or spin–orbit terms, and none is a barrier. Each slab's energy had a search for lower electronic states, spin-polarised ones included. Each gas is the lowest of a few shapes, in each functional's own lowest spin, which needn't be the measured ground state.", "starting_surface": "Ru₆₄, over 91.7 Å². The slab was cut from the bulk crystal, with 8 atomic layers. The lowest 2 are held at the bulk's places.", "search": "Basin hopping with short anneals, on the learned potentials PET-MAD-XS and PET-MAD-S (1.6), which have no spin, tried 9,060 structures, with the added atoms on the surface, in its bonds and beneath it. The lowest structures with other added elements were also tried here, first on a learned potential. The surface's own atoms could move, but none was added or lost. A structure didn't count if a molecule had come off, if two like added atoms had bonded, if one lay among the held atoms, or if it stood over 6 Å above the starting top. DFT calculated 16 of them and relaxed 4, with PET-MAD-S choosing the optimiser's steps. The lowest in this cell needn't be the real surface's form, nor one that it can reach.", "known_errors": "This kind's check against measurements passed for structures, and missed for energies and levels. In r²SCAN+rVV10, 25 bond lengths of adatoms on metals, Si and Ge were off by a mean 1.3% (0.03 Å), and the commonest site was right in all 30 layers, though for I on Ni(100) the lowest structure was a rebuilt one, and not the measured overlayer. It overbound H, O, Cl and I on metals by a mean 12% of the bond to the free atom (0.41 eV in 14 cases, against a mark of 8%), and by 28% in the four with a halogen. On those 14, rev-vdW-DF2 erred by 12% and RPBE by 5%. They take the lowest calculated coverage, which can be below the measured one. In r²SCAN+rVV10, eight changes of a work function, ionisation energy or electron affinity were off by a mean 38% (0.51 eV, against a mark of 25%), and 11 of 12 measured signs were right. The largest error was 87% (2.6 eV), for O on diamond, where the search found a rebuilt layer that the real surface needn't have. Against nine measured enthalpies of reactions among main-group gases, the bare electronic energies were off by a mean 2% (0.16 eV) in r²SCAN+rVV10, 8% in RPBE, 5% in rev-vdW-DF2 and 2% in HSE06. Against four of tungsten's fluorides, which also lack spin–orbit coupling, r²SCAN+rVV10 overbound by a mean 7% (0.9 eV). Removal energies haven't been checked against measurements, and aren't etch rates. They can jump by several eV between coverages, with how well the hole heals. Of about 1,600 whose remaining atoms another calculation also reached, a fifth were over 10% lower with the rest in its lowest known form. RPBE's removal energies can be far below the others'. In one test each on Si, TiN and HfO₂, relaxing the slabs in RPBE at its own volume raised them by 1, 5 and 19% (up to 0.65 eV), which closed under a fifth of that difference. A second search, twice as hard and from another seed, ended over 0.05 eV a cell above or below the first in 3 of 78 plain overlayers, and in 33 of 76 rebuilt layers. Those 33 differed by a median 3% of the mean reaction energy (0.04 eV), and four by over 10%. On the same structures and one k-point, VASP differed from our DFT code by a mean 0.7% in both 173 reaction energies (0.01 eV) and 100 removal energies (0.03 eV).", "doubts": ["Some of these results are doubtful; see the notes after them."], "lowest_structure_in_r²SCAN+rVV10": "The added atoms lie on the surface, and break none of its back bonds.", "reaction_energies_eV (negative is downhill)": [{"reaction": "1/2 O₂(g) → O(surface)", "mean_from_the_starting_surface": {"r²SCAN+rVV10": -2.98, "RPBE": -2.43, "rev-vdW-DF2": -2.93}, "methods_on_its_sign": "they agree", "mean_from_2_to_4_in_the_cell": {"r²SCAN+rVV10": -3.03, "RPBE": -2.44, "rev-vdW-DF2": -2.96}}, {"reaction": "O(g) → O(surface)", "mean_from_the_starting_surface": {"r²SCAN+rVV10": -5.81, "RPBE": -5.32, "rev-vdW-DF2": -6.01}, "methods_on_its_sign": "they agree"}, {"reaction": "H₂O(g) → O(surface) + H₂(g)", "mean_from_the_starting_surface": {"r²SCAN+rVV10": -0.49, "RPBE": -0.06, "rev-vdW-DF2": -0.5}, "methods_on_its_sign": "they agree"}], "taking_off_an_atom": {"about": "The energy to take one atom of the surface into the gas, alone or with ligands from within 5 Å. PET-MAD-S ranked up to 12 unlike atoms that have enough within that reach, mostly with only their own and the nearest others, and DFT relaxed what the easiest of those left behind. That had no further search, so each value is an upper bound on its reaction's energy in this cell. A lone atom was taken from a modified site. Bonds and moves are net changes, since a like atom can drop into the hole. Only these products were tried.", "from_this_surface": [{"leaves_as": "Ru(g)", "its_unpaired_electrons_in_r²SCAN+rVV10": 4, "energy_eV": {"r²SCAN+rVV10": 7.79, "RPBE": 6.57, "rev-vdW-DF2": 8.12}, "methods_on_the_sign": "they agree", "bonds_cut": {"Ru–Ru": 10, "Ru–O": 1}, "atoms_tried": 2, "largest_move_of_the_rest_Å": 0.77, "doubts": ["Some of these results are doubtful; see the notes after them."], "notes_on_the_results": {"doubts": ["It's magnetic in r²SCAN+rVV10 (8.1 μB over all atoms) but hardly or not at all in RPBE, so that may be r²SCAN's known excess of magnetism."]}}, {"leaves_as": "RuO₃(g)", "its_unpaired_electrons_in_r²SCAN+rVV10": 0, "energy_eV": {"r²SCAN+rVV10": 9.48, "RPBE": 6.68, "rev-vdW-DF2": 8.66}, "methods_on_the_sign": "they agree", "bonds_cut": {"Ru–Ru": 7, "Ru–O": 8}, "its_ligands": "It had 1 of its 3 ligands, and took 2 from other atoms.", "atoms_tried": 4, "largest_move_of_the_rest_Å": 0.15, "doubts": ["Some of these results are doubtful; see the notes after them."], "notes_on_the_results": {"doubts": ["It's magnetic in r²SCAN+rVV10 (12.6 μB over all atoms) but hardly or not at all in RPBE, so that may be r²SCAN's known excess of magnetism."]}}], "from_the_starting_surface": [{"leaves_as": "Ru(g)", "its_unpaired_electrons_in_r²SCAN+rVV10": 4, "energy_eV": {"r²SCAN+rVV10": 7.91, "RPBE": 6.92, "rev-vdW-DF2": 8.22}, "methods_on_the_sign": "they agree", "bonds_cut": {"Ru–Ru": 8}, "atoms_tried": 3, "largest_move_of_the_rest_Å": 0.07, "doubts": ["Some of these results are doubtful; see the notes after them."], "notes_on_the_results": {"doubts": ["It's magnetic in r²SCAN+rVV10 (13.0 μB over all atoms) but hardly or not at all in RPBE, so that may be r²SCAN's known excess of magnetism.", "In r²SCAN+rVV10 the program warned of: unconfirmed state.", "In RPBE the program warned of: unconfirmed state.", "In rev-vdW-DF2 the program warned of: unconfirmed state."]}}]}, "the_modified_layer": {"about": "All in r²SCAN+rVV10, as means over each group. For the surface's own atoms, two numbers are the values before and after the modification. Bonds are judged by distance. A back bond joins two of the starting surface's atoms, other than H and terminal groups, and counts as broken once it's 25% longer or another atom has gone into it. ICOHP (more negative for a stronger covalent bond, and not a bond energy) and the bond order ICOBI come from our DFT code's own, still provisional projection, and compare only between bonds of the same elements. Bader's charges are left out where their basins are in doubt. Löwdin's depend on the projection, and show only trends.", "added_atoms": [{"atoms": "4 O, bonded to 3 Ru", "height_over_those_Å": 1.21, "Bader_charge_e": -0.9, "Löwdin_charge_e": -0.65, "O–Ru": {"length_Å": 2.007, "ICOHP_eV": -3.4, "ICOBI": 0.46}}], "lowest_and_highest_added_atom_over_the_starting_top_Å": [1.02, 1.02], "mean_distance_to_the_nearest_like_added_atom_Å": {"O": 3.55}, "the_surface's_atoms": [{"atoms": "12 Ru, bonded to 1 O of the added atoms", "rise_Å": 0.04, "Bader_charge_e": [-0.04, 0.28], "change_of_Löwdin_charge_e": 0.22, "size_of_the_Hirshfeld_moment_μB": [0.5, 0.27], "back_bonds_an_atom": {"before": 8.7, "kept": 8.7}, "kept_back_bonds": {"to": "Ru", "length_Å": [2.633, 2.655], "ICOHP_eV": [-1.61, -1.46], "ICOBI": [0.367, 0.337]}}], "broken_back_bonds_in_the_cell": 0, "the_cell's_net_and_summed_absolute_moments_μB": {"before": [-0.0, 13.8], "after": [-0.0, 10.2], "note": "6.3 of that last sum lies on the held atoms at the slab's back, and not in the modified layer."}}, "levels_eV": {"work_function_before_and_after": {"r²SCAN+rVV10": [4.86, 5.42], "RPBE": [4.57, 5.12], "rev-vdW-DF2": [5.01, 5.56]}, "its_change": {"r²SCAN+rVV10": 0.56, "RPBE": 0.56, "rev-vdW-DF2": 0.55}}, "other_structures": {"others_that_r²SCAN+rVV10_relaxed_to_within_0.01_to_0.2_eV_a_cell": 2}, "structure": {"about": "Relaxed in r²SCAN+rVV10, in Cartesian Å, and without its 32 deepest atoms.", "cell": [[10.788, 0.0, 0.0], [0.0, 8.504, 0.0], [0.0, 0.0, 27.0]], "added": ["O 9.44 8.41 10.65", "O 6.74 2.22 10.65", "O 4.05 8.41 10.65", "O 1.35 2.22 10.65"], "others": ["Ru 8.19 3.21 9.70", "Ru 2.79 3.21 9.70", "Ru 7.99 7.42 9.70", "Ru 10.69 3.21 9.70", "Ru 0.10 7.42 9.70", "Ru 2.60 7.42 9.70", "Ru 5.30 3.21 9.70", "Ru 5.49 7.42 9.70", "Ru 6.74 5.32 8.96", "Ru 9.44 5.31 8.96", "Ru 1.35 5.32 8.96", "Ru 4.05 5.31 8.96", "Ru 9.44 0.99 8.94", "Ru 4.05 0.99 8.94", "Ru 6.74 1.13 8.94", "Ru 1.35 1.13 8.94", "Ru 6.74 7.46 7.45", "Ru 9.44 3.17 7.45", "Ru 1.35 7.46 7.45", "Ru 4.05 3.17 7.45", "Ru 9.44 7.42 7.36", "Ru 4.05 7.42 7.36", "Ru 6.74 3.21 7.36", "Ru 1.35 3.21 7.36", "Ru 5.39 1.06 6.67", "Ru 8.09 1.06 6.67", "Ru 10.79 1.06 6.67", "Ru 2.70 1.06 6.67", "Ru 5.39 5.31 6.65", "Ru 8.09 5.31 6.65", "Ru 10.79 5.31 6.65", "Ru 2.70 5.31 6.65"]}, "notes_on_the_results": {"doubts": ["It's magnetic in r²SCAN+rVV10 (10.2 μB over all atoms) but hardly or not at all in RPBE, so that may be r²SCAN's known excess of magnetism.", "Of the starting surface: It's magnetic in r²SCAN+rVV10 (13.8 μB over all atoms) but hardly or not at all in RPBE, so that may be r²SCAN's known excess of magnetism."]}, "run_times": ["r²SCAN+rVV10 relaxation of the starting surface in our DFT code, with other functionals' single points (64 atoms): 5,924 s on 16 vCPUs (AMD EPYC).", "r²SCAN+rVV10 relaxations of a gas in our DFT code, with other functionals' single points, 6 runs (1 to 4 atoms): 29 to 1,510 s each on 8 vCPUs (AMD EPYC).", "relaxations with the treatment undone, on the learned potential PET-MAD-S (1.6): 33 s on 32 vCPUs (AMD EPYC).", "r²SCAN+rVV10 relaxations of the surfaces that products leave behind, in our DFT code, with other functionals' single points, 2 runs (63 to 64 atoms): 2,002 to 4,685 s each on 32 vCPUs (AMD EPYC).", "basin hopping on the learned potentials PET-MAD-XS and PET-MAD-S (1.6), 2 runs (68 atoms): 721 to 730 s each on 16 vCPUs (AMD EPYC).", "r²SCAN+rVV10 relaxations of a coverage's candidates in our DFT code, with other functionals' single points (68 atoms): 7,001 s on 32 vCPUs (AMD EPYC).", "relaxations with a learned potential, and not DFT (68 atoms): 1 s on one shared H100."]}